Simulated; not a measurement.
{"formula": "Zr3Ru2Pt", "space_group": "P4/mmm", "property": "Mössbauer parameters", "of": {"nucleus": "99Ru"}, "method": {"name": "r²SCAN", "program": "dft", "known_error": "In our tests its isomer shifts missed 11 measured ones by 0.06 mm/s on average, of a range of 1.9."}, "notes": ["The parameters are for atoms at rest. Velocities are for the γ ray of 89.4 keV. The coupling is eQVzz, for the excited level's tabulated quadrupole moment Q of +231 mb (Stone, IAEA, INDC(NDS)-0833, 2021).", "The isomer shift is against Ru metal, from the density at the nucleus by a straight line that is fitted to the measured shifts of 11 sites. Four of those are complex ions, which we calculated in salts of our own choice. We haven't compared this nucleus's calculated couplings with measured ones.", "Spin–orbit coupling is left out, which can move the gradients at and beside Pt. In our tests it moved some heavy elements' by next to nothing, and Bi's in Bi₂Se₃ by over half."], "structure": {"cell": {"a": 3.249, "c": 10.098}, "sites": [["Zr", "1a", 0, 0, 0], ["Zr", "2g", 0, 0, 0.3261], ["Ru", "2h", 0.5, 0.5, 0.1633], ["Pt", "1d", 0.5, 0.5, 0.5]], "relaxed_in": "r²SCAN", "starting_structure": "a calculated one from the Alexandria database"}, "values": {"sites": {"Ru": {"isomer_shift_mm_per_s": -0.02, "quadrupole_coupling_mm_per_s": 0.15, "Vzz_1e21_V_per_m2": 1.97, "asymmetry": 0, "Vzz_axis": "along c"}}}, "ground_state": {"method": "r²SCAN", "program": "dft", "energy_above_hull_meV_per_atom": 100, "magnetic_order": "none"}, "notes_on_the_results": {"notes": ["By Löwdin's projections, Ru's d orbitals hold 7.43 electrons, and dxy + dx²−y² − (dxz + dyz)/2 − dz² is −0.07, with z along the axis of Vzz. These counts move charge from anions to cations, so they compare only between sites with like neighbours, and to about 0.03 electron. A positive imbalance makes Vzz more positive, but uneven p orbitals, which aren't counted, often outweigh it."]}, "run_times": {"this_property": ["r²SCAN single point with electric field gradients (6 atoms, 3,888 k-points): 10 s on 16 vCPUs (AMD EPYC).", "r²SCAN single point with electric field gradients (6 atoms, 1,800 k-points): 33 s on 4 vCPUs (Intel Xeon).", "r²SCAN single point (6 atoms, 864 k-points): 18 s on 4 vCPUs (Intel Xeon).", "Together these used 6.1 vCPU-minutes."]}}